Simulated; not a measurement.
{"formula": "BaPtS3", "space_group": "P6_3/mmc", "property": "orbital make-up of the electronic states", "method": {"name": "r²SCAN, with Löwdin's projections of the states", "program": "our DFT code", "known_error": "In our tests on 61 crystals, our DFT code and VASP agreed within 0.05 eV on a centre and 1 point on a share nine times in ten, but another choice of orbitals often changes a share by 10 to 60% of itself, and typically moves a centre by 0.1 eV, or by 0.3 for an early metal's d and 0.7 for a metal's p."}, "notes": ["Our DFT code projects the states on free atoms' orbitals, made orthogonal by Löwdin's method, and our own script averages over energy, so counts and shares are approximate.", "A shell's centre is the mean energy of the middle 80% of its filled states, over all its element's atoms, and its marks are the means around their 10% and 90% points. Its count includes its share of the bonds, so a formally empty shell has one too.", "Energies are from the valence-band top, and states are counted down to −12 eV, or −17 for Ba 5p and S 3p. A shell may have gaps between its marks, so its centre is a mean and needn't be a level. Weight in a distant band can pull a mark far out, and the centre too.", "The shares of the highest filled and the lowest empty state are means over any states that are degenerate with them. Those within 0.3 eV can differ, since a flatter band nearby can outweigh that state.", "The rest of the states lies in shells that aren't named, such as most elements' outer s, or in no orbital, as between the atoms. Most metals' empty p shells aren't projected on, so their neighbours' counts and shares take in part of that weight.", "The empty d shell of Ba is projected on for the shares, and not for the counts.", "The d shell of Ba is wide enough to take in part of the neighbours' states, so its weight in the filled states can be too high.", "These states are calculated without spin–orbit coupling, which would split Ba 5p and Pt 5d."], "values": {"filled_shells": {"Ba 5p": {"electrons_per_atom": 6.0, "centre_eV": -12.85, "lower_mark_eV": -13.4, "upper_mark_eV": -12.1}, "Pt 5d": {"electrons_per_atom": 8.2, "centre_eV": -3.89, "lower_mark_eV": -5.6, "upper_mark_eV": -1.1}, "S 3p": {"electrons_per_atom": 4.8, "centre_eV": -2.58, "lower_mark_eV": -5.5, "upper_mark_eV": -0.5}}, "shares_within_0.3_eV_of_the_valence_band_top_percent": {"S 3p": 75, "Pt 5d": 20, "Ba 5d": 4, "the rest": 2}, "shares_within_0.3_eV_of_the_conduction_band_bottom_percent": {"S 3p": 46, "Pt 5d": 29, "Ba 5d": 12, "the rest": 13}, "shares_of_the_highest_filled_state_percent": {"S 3p": 99, "the rest": 1}, "shares_of_the_lowest_empty_state_percent": {"S 3p": 41, "Pt 5d": 29, "Ba 5d": 16, "the rest": 14}}, "structure": {"cell": {"a": 6.68, "c": 6.171}, "sites": [["Ba", "2c", "1/3", "2/3", 0.25], ["Pt", "2a", 0, 0, 0], ["S", "6h", 0.8412, 0.6824, 0.25]], "relaxed_in": "r²SCAN", "starting_structure": "a calculated one from the Open Quantum Materials Database"}, "ground_state": {"method": "r²SCAN", "program": "our DFT code", "energy_above_hull_meV_per_atom": 63, "magnetic_order": "none"}, "notes_on_the_results": {"notes": ["The highest energy at which Ba 5p holds most of the states is −12.66 eV, with no empty range between that and the next filled states.", "The remaining notes are on the crystal's structure and ground state.", "At its size, the gap in r²SCAN is typically 20 to 40% too narrow, by our tests, and can be under half the real one."]}, "run_times": {"this_property": ["Our DFT code, r²SCAN single point with density of states, 2 runs (10 atoms, 5×5×5 k-mesh, 900-point k-mesh for the density of states): 8 to 12 s each on 16 vCPUs (AMD EPYC).", "Of these, the runs added for the analysis of the shells (methods run: r²SCAN) used 3.2 vCPU-minutes.", "Of these, the runs added for the analysis of the band edges (methods run: r²SCAN) used 2.1 vCPU-minutes.", "A calculation may also rest on runs that weren't added for it."]}}